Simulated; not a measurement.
{"formula": "Ag7TeSe3", "space_group": "Cm", "property": "orbital make-up of the electronic states", "method": {"name": "r²SCAN, with Löwdin's projections of the states", "program": "our DFT code", "known_error": "In our tests on 61 crystals, our DFT code and VASP agreed within 0.05 eV on a centre and 1 point on a share nine times in ten, but another choice of orbitals often changes a share by 10 to 60% of itself, and typically moves a centre by 0.1 eV, or by 0.3 for an early metal's d and 0.7 for a metal's p."}, "notes": ["Our DFT code projects the states on free atoms' orbitals, made orthogonal by Löwdin's method, and our own script averages over energy, so counts and shares are approximate.", "A shell's centre is the mean energy of the middle 80% of its filled states, over all its element's atoms, and its marks are the means around their 10% and 90% points. Its count includes its share of the bonds, so a formally empty shell has one too.", "Energies are from the Fermi level, and states are counted down to −12 eV, or −17 for Te 5s, Te 5p and Se 4p. A shell may have gaps between its marks, so its centre is a mean and needn't be a level. Weight in a distant band can pull a mark far out, and the centre too.", "Densities of states are of both spins, and are converged to about 5%, except beside narrow peaks and in dips. Those at the Fermi level are averaged over about 0.1 eV, so beside a steep edge they take in its tail.", "The rest of the states lies in shells that aren't named, such as most elements' outer s, or in no orbital, as between the atoms. Most metals' empty p shells aren't projected on, so their neighbours' counts and shares take in part of that weight.", "These states are calculated without spin–orbit coupling, which would split Se 4p and Te 5p."], "structure": {"cell": {"a": 9.327, "b": 9.379, "c": 7.387, "beta": 127.28}, "sites": [["Ag", "2a", 0, 0, 0], ["Ag", "2a", 0.2473, 0, 0.5063], ["Ag", "2a", 0.5164, 0, 0.2457], ["Ag", "4b", 0.021, 0.2156, 0.5061], ["Ag", "4b", 0.2878, 0.2668, 0.0036], ["Te", "2a", 0.6214, 0, 0.7047], ["Se", "2a", 0.1737, 0, 0.8066], ["Se", "4b", 0.16, 0.2475, 0.2523]], "relaxed_in": "r²SCAN", "starting_structure": "a calculated one from the Alexandria database"}, "values": {"filled_shells": {"Ag 4d": {"electrons_per_atom": 9.8, "centre_eV": -3.87, "lower_mark_eV": -5.1, "upper_mark_eV": -2.5}, "Te 5s": {"electrons_per_atom": 1.8, "centre_eV": -11.39, "lower_mark_eV": -11.4, "upper_mark_eV": -7.1}, "Te 5p": {"electrons_per_atom": 4.7, "centre_eV": -2.69, "lower_mark_eV": -5.3, "upper_mark_eV": -0.3}, "Se 4p": {"electrons_per_atom": 4.9, "centre_eV": -2.92, "lower_mark_eV": -5.4, "upper_mark_eV": -0.5}}, "states_at_the_fermi_level_per_eV_per_atom": 0.52, "mean_states_per_eV_per_atom_in_ranges_from_the_fermi_level": {"−1.5 to 0 eV": 0.66, "−0.3 to 0 eV": 0.62, "0 to 0.3 eV": 0.29, "0 to 1.5 eV": 0.078}, "shares_at_the_fermi_level_percent": {"Se 4p": 49, "Ag 4d": 26, "Te 5p": 22, "the rest": 4}, "states_at_the_fermi_level_per_eV_per_atom_of_its_element": {"Ag 4d": 0.21, "Te 5s": 0.005, "Te 5p": 1.23, "Se 4p": 0.92}}, "ground_state": {"method": "r²SCAN", "program": "our DFT code", "energy_above_hull_meV_per_atom": 59, "magnetic_order": "none"}, "notes_on_the_results": {"notes": ["Within 1.5 eV of the Fermi level the density of states, per eV and atom and averaged over about 0.1 eV, is highest (0.79) at −0.80 eV. Within 1.5 eV of the Fermi level it is lowest (0.002) at +0.55 eV."]}, "run_times": {"this_property": ["Our DFT code, r²SCAN single point with density of states (11 atoms, 6×6×6 k-mesh, 11×11×11 k-mesh for the density of states): 2.1 min on 16 vCPUs (Intel Xeon)."]}}